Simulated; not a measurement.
{"formula": "SrMg2MoN4", "space_group": "Pmn2_1", "property": "piezoelectric response", "method": {"name": "r²SCAN, from the Berry phases and stresses of strained cells, the Born charges and the vibrations at Γ, at 0 K", "program": "dft", "known_error": "In our tests of r²SCAN on three crystals like wurtzite, d₃₃ was 2 to 20% from the measured one, and a soft crystal's coefficients, or those whose electrons' and atoms' parts largely cancel, can be much further off."}, "notes": ["The coefficients are the independent ones of one domain, in Voigt's notation, with x along a and y in the plane of a and b. e is for a held strain, and d for a free crystal. Both change sign in the inverted crystal.", "The remaining notes are on the crystal's structure and ground state.", "The gap in r²SCAN is typically 20 to 30% too narrow, by our tests."], "structure": {"cell": {"a": 7.458, "b": 5.736, "c": 5.467}, "sites": [["Sr", "2a", 0, 0.1821, 0], ["Mg", "4b", 0.2467, 0.3286, 0.4843], ["Mo", "2a", 0, 0.8035, 0.4766], ["N", "2a", 0, 0.1313, 0.5218], ["N", "2a", 0, 0.7565, 0.1394], ["N", "4b", 0.2009, 0.6647, 0.6103]], "relaxed_in": "r²SCAN", "starting_structure": "a calculated one from the Alexandria database"}, "values": {"largest_longitudinal_e_C_per_m2": 0.76, "largest_longitudinal_d_pC_per_N": 7.3, "largest_shear_d_pC_per_N": 17.3, "size_of_hydrostatic_d_pC_per_N": 2.0, "largest_longitudinal_g_mV_m_per_N": 68.7, "largest_thickness_coupling_k2_percent": 3.3, "largest_shear_thickness_coupling_k2_percent": 9.4, "largest_clamped_film_e31f_C_per_m2": 0.92, "largest_harvesting_figure_GPa": 8.6, "e_C_per_m2": {"e15": 0.08, "e24": 0.57, "e31": 0.39, "e32": 0.19, "e33": -0.76}, "d_pC_per_N": {"d15": 1.2, "d24": 17.3, "d31": 6.0, "d32": -0.7, "d33": -7.3}, "elastic_constants_GPa": {"C11": 189, "C12": 110, "C13": 92.4, "C22": 126, "C23": 53.0, "C33": 175, "C44": 32.9, "C55": 64.6, "C66": 65.5}}, "ground_state": {"method": "r²SCAN", "program": "dft", "energy_above_hull_meV_per_atom": 25, "magnetic_order": "none"}, "notes_on_the_results": {"notes": ["The longitudinal e is largest in size along c, at −0.76 C/m². Of that, +0.75 comes from the electrons with the atoms held, and −1.51 from the atoms' shifts, to which the vibration at 698 cm⁻¹ (85% N and 15% Mo, by kinetic energy) gives −0.77.", "A plate's most nearly longitudinal thickness vibration has a coupling k² of up to 3.3%, with the plate's normal along c. Along it, the static permittivity with the cell held is 11.2, and the stiffness against stretching is 175 GPa. A shear thickness vibration's k² is up to 9.4%, with the normal along b. Its motion is along (x, y, z) = (0.00, 0.00, 1.00), with an e of 0.57 C/m² in size and a stiffness at zero field of 32.9 GPa. The static permittivity along that normal is 10.8.", "In a film that its substrate holds in the plane, the transverse coefficient e₃₁,f, which is the charge on its faces for a stretch in the plane, is up to 0.92 C/m² in size, with the film's normal along (x, y, z) = (0.00, 0.89, 0.45). With that normal, e₃₁,f is −0.92 C/m² for a stretch along (x, y, z) = (0.00, −0.45, 0.89), against −0.14 for one across that. Of the −0.92, +0.46 comes from the electrons with the atoms held, and −1.38 from the atoms' shifts. The harvesting figure e₃₁,f²/ε is up to 8.6 GPa, with the normal along (x, y, z) = (0.00, 0.89, 0.45), where the film's relative permittivity is 11.0.", "In size, the largest longitudinal d is 7.3 pC/N, along c. The largest voltage coefficient g of a plate with electrodes on its faces, which is d over the free crystal's permittivity, both along its normal, is 68.7 mV m/N, along c. The largest shear coefficient of any cut is 17.3 pC/N in size, with the field along b, and the shear in a plane that contains the field. The hydrostatic coefficient, which is the polarisation that an equal pressure on all sides gives, is 2.0 pC/N in size. For a field along the polar axis, in whichever sense gives the larger result, the least of the three principal strain coefficients is −6.0 pC/N."]}, "run_times": {"this_property": ["r²SCAN DFPT Γ-point phonons, permittivity and Born charges with their ground state (16 atoms, 36 k-points, further k-points of its own for the field's response): 27 s on 16 vCPUs (AMD EPYC).", "r²SCAN single point with Berry-phase polarisation, 7 runs (16 atoms, 100 k-points): 24 to 40 s each on 4 vCPUs (Intel Xeon), summing to 3.7 min.", "Together these used 22 vCPU-minutes."]}}